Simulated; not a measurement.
{"formula": "PdS", "space_group": "P4_2/m", "property": "relaxed structure and ground state", "method": {"name": "r²SCAN+D4", "program": "dft", "in_general": "The crystal is relaxed with density functional theory in a plane-wave PAW code, using r²SCAN+D4, with spin. That is r²SCAN, a meta-GGA functional, with the D4 correction for dispersion forces. DFT starts from a learned potential's guess (PET-MAD or PET-OMat) where that lies near the starting structure, and from the starting structure too where the guess goes far. A few collinear magnetic orders are tried wherever a moment survives, and the relaxation keeps the starting symmetry unless such an order lowers it. All this is at 0 K, for perfectly ordered crystals, without zero-point energy, spin–orbit coupling or a Hubbard U. D4 adds an attraction between pairs of atoms, whose strength goes by their elements, their numbers of neighbours and their estimated charges, and a term for triples. For many elements the pairs' strength can change abruptly with the number of neighbours, which put steps of up to 40 meV per atom in the energies of their measured crystals as we scaled the cells. Such steps turned up with Be, Na, Mg, K, Ca, Cr, Mn, Fe, Co, Ni, Rb, Sr, Tc, Ru, Pd, In, Sn, Cs, Ba, Eu, Re, Os, Tl and Pb, though seldom with some of them. Smaller ones, of up to about 7 meV per atom, also turned up with some of the other elements, most often Mo and W."}, "notes": ["The dispersion term of r²SCAN+D4 can change abruptly with an atom's number of neighbours. As we scaled measured crystals' cells, this put steps of up to 23 meV per atom in the energies of some with Pd. We didn't check this crystal or its elements' references for such a step. One could make its cell and energy wrong."], "values": {"volume_Å3_per_atom": 17.5, "density_g_per_cm3": 6.57, "formation_energy_eV_per_atom": -0.501, "band_gap_eV": 0.19, "least_direct_gap_eV": 0.29, "magnetic_order": "none"}, "structure": {"cell": {"a": 6.508, "c": 6.61}, "sites": [["Pd", "2c", 0, 0.5, 0], ["Pd", "2e", 0, 0, 0.25], ["Pd", "4j", 0.4681, 0.2529, 0], ["S", "8k", 0.1917, 0.3067, 0.2288]], "relaxed_in": "r²SCAN+D4", "starting_structure": "a measured one from the Crystallography Open Database", "before_relaxation": {"space_group": "P4_2/m", "cell": {"a": 6.429, "c": 6.611}, "sites": [["Pd", "2c", 0, 0.5, 0], ["Pd", "2e", 0, 0, 0.25], ["Pd", "4j", 0.4678, 0.2571, 0], ["S", "8k", 0.1936, 0.3075, 0.229]]}}, "measured": ["Measured at an unlisted temperature: a = 6.429 Å and c = 6.611 Å (Brese et al., Acta Crystallographica C, 1985; COD 9013399). The relaxed volume is 2.5% larger. In the measured cell, the relaxed fractional coordinates put every atom within 0.03 Å of its measured place."], "notes_on_the_results": {"notes": ["Relaxed PdS: space group P4_2/m, 16 atoms in the primitive cell, 17.50 Å³ per atom, 6.57 g/cm³", "Neighbours: Pd1 has 4 S at 2.33 Å [PdS₄ square, angles 81 to 99°]. Pd2 has 4 S at 2.36 Å [PdS₄ square]. Pd3 has 4 S (2 at 2.35 and 2 at 2.38 Å) [PdS₄ square, angles 79 to 99°]. S has 4 Pd at 2.33 to 2.38 Å. The shortest Pd–Pd distance is 3.24 Å.", "Formation energy: −0.501 eV per atom, from fcc Pd (space group Fm-3m, ferromagnetic in r²SCAN+D4, unlike the real metal; the moments lower it by about 10 meV per atom) and orthorhombic S₈ (space group Fddd).", "Magnetism: no moments survive from a start with parallel spins.", "Band gap (r²SCAN+D4): 0.19 eV, indirect, from Z to Γ. The least direct gap is 0.29 eV, at Γ."]}, "run_times": {"this_calculation": ["r²SCAN+D4 single point, 4 runs (16 atoms): from 5 s (48 k-points, light settings) to 11 s (128 k-points) on 4 vCPUs (AMD EPYC), summing to 32 s.", "r²SCAN+D4 relaxation (16 atoms, 96 k-points, 6 steps): 9 s on 16 vCPUs (Intel Xeon).", "r²SCAN+D4 single point with band energies (16 atoms, 96 k-points, bands at 64 k-points): 9 s on 16 vCPUs (Intel Xeon).", "r²SCAN+D4 single point with band energies (16 atoms, 96 k-points, bands at 12 k-points): 9 s on 4 vCPUs (AMD EPYC).", "Together these used 7.5 vCPU-minutes."]}}